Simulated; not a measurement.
{"formula": "Zn2Te3O8", "space_group": "C2/c", "property": "point defect", "of": {"defect": "Mn on Zn's site"}, "method": {"name": "r²SCAN supercell at one k-point, searched from several starting structures in PBEsol, corrected for its size, and set against HSE06's band edges", "program": "VASP 6.6.1, with our DFT code for the band edges and the permittivity, and pydefect 0.10.1 for the correction", "known_error": "Twenty-nine levels of Ti to Cu, nearly all in tetrahedral semiconductors, were 0.2 eV from measured ones on average, but both in gaps of over 3.5 eV were 0.8 too high; formation energies were 0.5 eV off for Schottky and Frenkel pairs, nearly all in halides, and a like calculation of neutral oxygen vacancies was 0.8 eV off."}, "notes": ["Charges from +5 to −3 were calculated, in a supercell of 78 atoms whose images lie 10.0 Å apart. There, at one mean-value k-point, away from Γ, VASP relaxed 52 defect structures with PBEsol, and then, with r²SCAN, the best at each charge that the defect held. A relaxation stops, often at its first step in the second functional, once it is predicted to gain under 4 meV more in the first or 8 meV in the second, and that gain is counted. One that runs out of steps may have up to 50 meV left. The size correction (after Kumagai and Oba) uses a static permittivity of 10 to 29 by axis.", "The band edges are HSE06's, by our DFT code, 4.8 eV apart. Aligned by the mean electrostatic potential, HSE06's valence-band top lies 0.59 eV below r²SCAN's, and its conduction-band bottom 0.30 eV above r²SCAN's, whose gap is 3.87 eV with the supercell's settings. These values leave out spin–orbit coupling, which narrows the ground state's gap by 0.03 eV. Unless it is said below, a deep level stays put while those edges move, so its depth changes by that edge's shift.", "Only the nearest neighbours are listed, so longer bonds may be left out.", "The remaining notes are on the crystal's structure and ground state.", "The gap in r²SCAN is typically 20 to 30% too narrow, by our tests."], "caution": "Some of these results are doubtful; see the notes after them.", "structure": {"cell": {"a": 12.696, "b": 5.192, "c": 11.833, "beta": 99.71}, "sites": [["Zn", "8f", 0.2275, 0.2197, 0.3427], ["Te", "4e", 0, 0.8664, 0.25], ["Te", "8f", 0.1368, 0.2035, 0.0534], ["O", "8f", 0.0815, 0.0908, 0.3545], ["O", "8f", 0.1133, 0.1037, 0.6411], ["O", "8f", 0.1971, 0.388, 0.1863], ["O", "8f", 0.2355, 0.5179, 0.4624]], "relaxed_in": "r²SCAN", "starting_structure": "a measured one from the Crystallography Open Database"}, "values": {"stable_charges": null, "transition_levels": null, "formation_energy_with_fermi_level_at_valence_band_top_eV": null, "formation_energy_with_fermi_level_in_mid_gap_eV": null}, "ground_state": {"method": "r²SCAN", "program": "our DFT code", "energy_above_hull_meV_per_atom": 0, "magnetic_order": "none"}, "notes_on_the_results": {"notes": ["The defect's levels aren't settled, since at a charge of +5 a run didn't finish or didn't settle.", "The study goes on without counting those runs of the defect, so none of the numbers below is settled. As the Fermi level rises through the gap, the defect's charge goes from +5 to +2, then +1, then 0, then −2, then −3. (+5/+2) isn't settled: at a charge of +4, a further electron may well be held like the one before it, but this method can't show by how much. Whatever that state's energy, the charges +5 and +3 cross 0.21 eV above the valence-band top and 4.54 eV below the conduction-band bottom. The charge of +2 may not be stable at all, since the state at a charge of +4 may lie lower. (+2/+1) lies 1.26 eV above the valence-band top and 3.49 eV below the conduction-band bottom. (+1/0) lies 2.24 eV above the valence-band top and 2.51 eV below the conduction-band bottom. (0/−2) lies 3.80 eV above the valence-band top and 0.95 eV below the conduction-band bottom. It takes more than one electron at once (negative U), and there the charge −1 lies 0.87 eV higher. (−2/−3) lies 4.43 eV above the valence-band top and 0.33 eV below the conduction-band bottom.", "At a charge of +2, with three unpaired electrons and 95% of the atoms' spin on one Mn, it has 6 O at 1.89 to 2.13 Å, where Zn had 5 O at 2.00 to 2.20 Å. At a charge of +1, with four unpaired electrons and 95% of the atoms' spin on one Mn, it has 5 O at 1.91 to 2.09 Å, where Zn had 5 O at 2.00 to 2.20 Å. At a charge of +5, with four unpaired electrons and 53% of the atoms' spin on one Mn, it has 5 O at 1.71 to 1.95 Å, where Zn had 5 O at 2.00 to 2.20 Å. At a charge of 0, with five unpaired electrons and 95% of the atoms' spin on one Mn, it has 6 O at 2.05 to 2.40 Å, where Zn had 6 O at 2.00 to 2.59 Å. At a charge of −2, with five unpaired electrons and 95% of the atoms' spin on one Mn, it has 6 O at 2.08 to 2.30 Å, where Zn had 5 O at 2.00 to 2.20 Å, and one Te atom has moved 0.9 Å away from the defect's site.", "Formation energy, not settled: 0.04 eV with the Fermi level in mid-gap (−4.03 eV at the valence-band top and −2.20 eV at the conduction-band bottom), under the conditions of growth that favour the defect most, with chemical potentials, counted from the elements at 0 K, of −2.82 eV for Mn and −1.84 eV for Zn, in equilibrium with elemental Te, solid Mn(TeO₃)₂ (structure by analogy) and solid Zn₂Mn₃O₈ (structure by analogy). Where the energy is below zero, the defect would form until it had moved the Fermi level.", "At a charge of +1 the defect can capture an electron from the conduction-band bottom, which frees 2.51 eV. Its luminescence isn't settled, since its levels aren't, so these numbers are only for information. The atoms then move, by 4.1 amu^½ Å in mass-weighted distance, and give 1.23 eV to phonons, so the emission peaks at 1.29 eV. Of that relaxation, 0.31 eV is the correction for the cell's size, mostly for the ions' polarisation beyond it. The motion and its forces are only those within the cell. By the forces that set off that motion, the phonons' mean energy is 57 meV, and so the Huang–Rhys factor is 22. That makes the band 0.62 eV wide at half its height in the cold, and 0.69 eV at 300 K. The two states' parabolas cross 0.34 eV up, which is the classical barrier to capture without light. Any error in HSE06's gap passes into these energies.", "At a charge of +5 at least one starting structure didn't settle, or rearranged the whole cell, and is left out. Where Mn has a partly filled d or f shell, its levels are less sure, since r²SCAN misplaces such a shell. At a charge of +5 the correction for the cell's size is 1.9 eV. It takes the charge as a point, and hasn't been tested here at so high a charge, so what rests on that state is less sure than usual.", "These further numbers aren't settled. A state at a charge of +4 isn't counted, since some of the charge is in a band. If it is counted, then by r²SCAN's own states, at +5, +4, +3, +2, +1, 0, −1, −2 and −3, (+5/+2) lies 0.19 eV above the valence-band top, and the metastable (+5/+4) lies 0.75 eV above the valence-band top. A carrier in a wide orbital is counted from its band edge there, and moves with it from r²SCAN to HSE06. The energy of so spread a hole depends on the cell. At its one k-point, the perfect crystal's highest filled level lies 0.06 eV below the valence-band top."]}, "run_times": {"this_property": ["Our DFT code, r²SCAN single point (26 atoms, 24 k-points): 10 s on 4 vCPUs (AMD EPYC 9R45).", "Our DFT code, HSE06 single point with band energies (26 atoms, 16 k-points, bands at 4 k-points): 2.2 min on 16 vCPUs (AMD EPYC).", "Our DFT code, r²SCAN single point with band energies (26 atoms, 60 k-points, bands at 4 k-points): 21 s on 4 vCPUs (Intel Xeon 6975P-C).", "Our DFT code, r²SCAN DFPT Γ-point phonons, permittivity and Born charges with their ground state (26 atoms, 24 k-points, further k-points of its own for the field's response): 78 s on 16 vCPUs (Intel Xeon).", "pydefect, finite-size charge corrections, 55 runs: 2 to 4 s each on 4 vCPUs, summing to 2.4 min.", "Its runs, timed or not, include those on the perfect crystal, and any on an element, but not those behind its hull of competing phases."]}}